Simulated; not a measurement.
{"formula": "Pd2PbBi", "space_group": "Cm", "property": "electric field gradients and quadrupole couplings", "method": {"name": "r²SCAN", "program": "our DFT code", "known_error": "In our tests on 74 crystals, 83 quadrupole couplings of various elements lay typically 10% from the measured ones, and within 25% four times in five, though small ones can be far off."}, "notes": ["The gradients are for atoms at rest. Vzz is the tensor's principal value of largest size. A coupling is the size of eQVzz/h, for the isotope's tabulated quadrupole moment Q (Stone, IAEA, INDC(NDS)-0833, 2021, and for Bi arXiv:2503.19488). A site's number counts its element's sites in the structure's order. The gradients are calculated with harder PAW data than usual, which can change the gradients at elements other than Bi by about a tenth.", "Spin–orbit coupling is left out, which can move the gradients at and beside Pb and Bi. In our tests it moved some heavy elements' by next to nothing, and Bi's in Bi₂Se₃ by over half."], "caution": "Some of these results are doubtful; see the notes after them.", "values": {"sites": {"Pd1": {"Vzz_1e21_V_per_m2": 2.66, "asymmetry": 0.82, "isotope": "105Pd", "quadrupole_coupling_size_MHz": 42.4, "highest_NQR_line_MHz": 11.6}, "Pd2": {"Vzz_1e21_V_per_m2": 2.31, "asymmetry": 0.57, "isotope": "105Pd", "quadrupole_coupling_size_MHz": 36.9, "highest_NQR_line_MHz": 10.5}, "Pd3": {"Vzz_1e21_V_per_m2": 3.15, "asymmetry": 0.41, "isotope": "105Pd", "quadrupole_coupling_size_MHz": 50.2, "highest_NQR_line_MHz": 14.6}, "Pb1": {"Vzz_1e21_V_per_m2": -7.65, "asymmetry": 0.62}, "Pb2": {"Vzz_1e21_V_per_m2": 15.2, "asymmetry": 0.94}, "Bi": {"Vzz_1e21_V_per_m2": -14.8, "asymmetry": 0.56, "Vzz_axis": "at 32° to its shortest bond (to Pd)", "isotope": "209Bi", "quadrupole_coupling_size_MHz": 151, "highest_NQR_line_MHz": 24.6}}}, "structure": {"cell": {"a": 7.271, "b": 8.727, "c": 5.625, "beta": 108.38}, "sites": [["Pd", "2a", 0, 0, 0], ["Pd", "2a", 0.4081, 0, 0.9884], ["Pd", "4b", 0.0466, 0.2566, 0.3382], ["Pb", "2a", 0.3189, 0, 0.4573], ["Pb", "2a", 0.8335, 0, 0.455], ["Bi", "4b", 0.1814, 0.2751, 0.8926]], "relaxed_in": "r²SCAN", "starting_structure": "a calculated one from the Materials Project"}, "ground_state": {"method": "r²SCAN", "program": "our DFT code", "energy_above_hull_meV_per_atom": 15, "magnetic_order": "none"}, "notes_on_the_results": {"notes": ["By Löwdin's projections, Bi's p orbital along the axis of Vzz holds 1.06 electrons, and the two across it 1.01 each on average. These counts move charge from anions to cations, so they compare only between sites with like neighbours, and to about 0.03 electron. In our tests an imbalance of under 0.2 electron followed the gradient poorly.", "The gradient at Pd1, Pd2 and Pd3 is what is left of large parts that cancel. In our repeats of gradients over 0.3 × 10²¹ V/m² that passed our other checks, our DFT code's and VASP's sizes differed by over a quarter at 3 of 36 sites of Pd and 12 of 55 of Pt.", "At Pd1, Pd2, Pd3, Pb1 and Pb2, a coarser mesh of k-points may change the gradient by up to a quarter, or by 0.04 × 10²¹ V/m² where it is small.", "Where the asymmetry is near 1, Vzz's sign and axis say little.", "The remaining notes are on the crystal's structure and ground state.", "The crystal lies 15 meV per atom above another structure of this formula, one built by analogy with a form of Pd₂SnBi, in space group Pmmn."]}, "run_times": {"this_property": ["Our DFT code, r²SCAN single point with electric field gradients, 2 runs (8 atoms, 800 eV cutoff): 80 s (1,080 k-points) and 3.0 min (2,304 k-points) on 16 vCPUs (AMD EPYC).", "Our DFT code, r²SCAN single point (8 atoms, 576 k-points): 25 s on 16 vCPUs (AMD EPYC).", "Together these used 77 vCPU-minutes."]}}